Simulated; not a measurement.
{"series": "dissociative adsorption, as the site changes (reaction: SiH₄(g) → SiH₃* + H*; crystal: Si; face: (110); cover of the other sites: H)", "what_changes": "the site", "about": "These values are gathered from the members' own records, and the series may have further members that aren't given here. A pair of members is compared in the methods that have both. The methods disagree on it if two put it in opposite orders, each by more than any stated margin, and it's otherwise too close to tell if one is within that margin. Signs are counted likewise. A percentage is null where the mean size is within the margin. Agreement between methods doesn't show that they're right.", "quantities": [{"quantity": "the barrier from the lowest earlier minimum on the surface to the saddle, in eV", "methods_and_checks": [{"for": ["at two bonded surface atoms (bare Si and bare Si)"], "about": "Plane-wave PAW DFT on slabs in the DFT code, with no zero-point terms. A learned potential proposed the structures, r²SCAN+rVV10 converged them, and any other method is a single point on those. This sort of step missed our check against measurements. Against 3 measured activation energies of hydrides' and HCl's sticking on Si(001) and Ge(001), with zero-point terms added and the lowest of our mechanisms for each, r²SCAN+rVV10 was off by 0.33 eV on average (98% of their mean size), and too low in each. On the same structures the error was 0.26 eV (77%) in HSE06-D3(BJ), 0.21 eV (62%) in rev-vdW-DF2, 0.19 eV (57%) in RPBE. An apparent activation energy of sticking is only a rough measure of the saddle's energy from the gas. RPBE has no dispersion term, so can put a state that dispersion binds, as it does a large adsorbed molecule, far too high. The methods' agreement is therefore also counted without it. A value “on a cluster” is a hybrid's on the slab, corrected to the named method on a cluster that is cut from it, and so isn't independent of that hybrid's."}, {"for": ["at two top atoms that face each other across a trough (bare Si and bare Si)"], "about": "Plane-wave PAW DFT on slabs in the DFT code, with no zero-point terms. A learned potential proposed the structures, r²SCAN+rVV10 converged them, and any other method is a single point on those. This sort of step missed our check against measurements. Against 3 measured activation energies of hydrides' and HCl's sticking on Si(001) and Ge(001), with zero-point terms added and the lowest of our mechanisms for each, r²SCAN+rVV10 was off by 0.33 eV on average (98% of their mean size), and too low in each. On the same structures the error was 0.26 eV (77%) in HSE06-D3(BJ), 0.21 eV (62%) in rev-vdW-DF2, 0.19 eV (57%) in RPBE. An apparent activation energy of sticking is only a rough measure of the saddle's energy from the gas. RPBE has no dispersion term, so can put a state that dispersion binds, as it does a large adsorbed molecule, far too high. The methods' agreement is therefore also counted without it."}], "members": [{"member": "at two bonded surface atoms (bare Si and bare Si)", "r²SCAN+rVV10": 0.33, "CCSD(T) on a cluster": 0.47, "HSE06-D3(BJ)": 0.36, "rev-vdW-DF2": 0.42, "RPBE": 0.34, "ωB97M-V on a cluster": 0.48}, {"member": "at two top atoms that face each other across a trough (bare Si and bare Si)", "note": "Its own record lists a doubt.", "r²SCAN+rVV10": 0.15, "HSE06-D3(BJ)": 0.12, "rev-vdW-DF2": 0.05, "RPBE": 0.27}], "agreement": {"margin": 0.03, "all methods but CCSD(T) on a cluster and RPBE and ωB97M-V on a cluster": {"on_each_member's_sign": {"agree": 2, "disagree": 0}, "on_each_pair's_order": {"agree": 1, "disagree": 0}}, "all methods": {"on_each_member's_sign": {"agree": 2, "disagree": 0}, "on_each_pair's_order": {"agree": 1, "disagree": 0}}, "HSE06-D3(BJ) against r²SCAN+rVV10": {"on_each_member's_sign": {"agree": 2, "disagree": 0}, "on_each_pair's_order": {"agree": 1, "disagree": 0}, "mean_difference": 0.0, "mean_absolute_difference_as_percent_of_the_mean_size": 12.5, "mean_absolute_difference_in_changes_between_members_as_percent_of_their_mean_size": 33.3}, "rev-vdW-DF2 against r²SCAN+rVV10": {"on_each_member's_sign": {"agree": 2, "disagree": 0}, "on_each_pair's_order": {"agree": 1, "disagree": 0}, "mean_difference": -0.005, "mean_absolute_difference_as_percent_of_the_mean_size": 39.6, "mean_absolute_difference_in_changes_between_members_as_percent_of_their_mean_size": 105.6}, "RPBE against r²SCAN+rVV10": {"on_each_member's_sign": {"agree": 2, "disagree": 0}, "on_each_pair's_order": {"agree": 1, "disagree": 0}, "mean_difference": 0.065, "mean_absolute_difference_as_percent_of_the_mean_size": 27.1, "mean_absolute_difference_in_changes_between_members_as_percent_of_their_mean_size": 61.1}}}, {"quantity": "the largest rise on the whole way from the reactants to the products, any desorption included, in eV", "methods_and_checks": [{"for": ["at two bonded surface atoms (bare Si and bare Si)"], "about": "Plane-wave PAW DFT on slabs in the DFT code, with no zero-point terms. A learned potential proposed the structures, r²SCAN+rVV10 converged them, and any other method is a single point on those. This sort of step missed our check against measurements. Against 3 measured activation energies of hydrides' and HCl's sticking on Si(001) and Ge(001), with zero-point terms added and the lowest of our mechanisms for each, r²SCAN+rVV10 was off by 0.33 eV on average (98% of their mean size), and too low in each. On the same structures the error was 0.26 eV (77%) in HSE06-D3(BJ), 0.21 eV (62%) in rev-vdW-DF2, 0.19 eV (57%) in RPBE. An apparent activation energy of sticking is only a rough measure of the saddle's energy from the gas. RPBE has no dispersion term, so can put a state that dispersion binds, as it does a large adsorbed molecule, far too high. The methods' agreement is therefore also counted without it. A value “on a cluster” is a hybrid's on the slab, corrected to the named method on a cluster that is cut from it, and so isn't independent of that hybrid's."}, {"for": ["at two top atoms that face each other across a trough (bare Si and bare Si)"], "about": "Plane-wave PAW DFT on slabs in the DFT code, with no zero-point terms. A learned potential proposed the structures, r²SCAN+rVV10 converged them, and any other method is a single point on those. This sort of step missed our check against measurements. Against 3 measured activation energies of hydrides' and HCl's sticking on Si(001) and Ge(001), with zero-point terms added and the lowest of our mechanisms for each, r²SCAN+rVV10 was off by 0.33 eV on average (98% of their mean size), and too low in each. On the same structures the error was 0.26 eV (77%) in HSE06-D3(BJ), 0.21 eV (62%) in rev-vdW-DF2, 0.19 eV (57%) in RPBE. An apparent activation energy of sticking is only a rough measure of the saddle's energy from the gas. RPBE has no dispersion term, so can put a state that dispersion binds, as it does a large adsorbed molecule, far too high. The methods' agreement is therefore also counted without it."}], "members": [{"member": "at two bonded surface atoms (bare Si and bare Si)", "r²SCAN+rVV10": 0.33, "CCSD(T) on a cluster": 0.47, "HSE06-D3(BJ)": 0.36, "rev-vdW-DF2": 0.42, "RPBE": 0.48, "ωB97M-V on a cluster": 0.48}, {"member": "at two top atoms that face each other across a trough (bare Si and bare Si)", "note": "Its own record lists a doubt.", "r²SCAN+rVV10": 0.15, "HSE06-D3(BJ)": 0.12, "rev-vdW-DF2": 0.05, "RPBE": 0.36}], "agreement": {"margin": 0.03, "all methods but CCSD(T) on a cluster and RPBE and ωB97M-V on a cluster": {"on_each_member's_sign": {"agree": 2, "disagree": 0}, "on_each_pair's_order": {"agree": 1, "disagree": 0}}, "all methods": {"on_each_member's_sign": {"agree": 2, "disagree": 0}, "on_each_pair's_order": {"agree": 1, "disagree": 0}}, "HSE06-D3(BJ) against r²SCAN+rVV10": {"on_each_member's_sign": {"agree": 2, "disagree": 0}, "on_each_pair's_order": {"agree": 1, "disagree": 0}, "mean_difference": 0.0, "mean_absolute_difference_as_percent_of_the_mean_size": 12.5, "mean_absolute_difference_in_changes_between_members_as_percent_of_their_mean_size": 33.3}, "rev-vdW-DF2 against r²SCAN+rVV10": {"on_each_member's_sign": {"agree": 2, "disagree": 0}, "on_each_pair's_order": {"agree": 1, "disagree": 0}, "mean_difference": -0.005, "mean_absolute_difference_as_percent_of_the_mean_size": 39.6, "mean_absolute_difference_in_changes_between_members_as_percent_of_their_mean_size": 105.6}, "RPBE against r²SCAN+rVV10": {"on_each_member's_sign": {"agree": 2, "disagree": 0}, "on_each_pair's_order": {"agree": 1, "disagree": 0}, "mean_difference": 0.18, "mean_absolute_difference_as_percent_of_the_mean_size": 75.0, "mean_absolute_difference_in_changes_between_members_as_percent_of_their_mean_size": 33.3}}}, {"quantity": "the saddle's energy from the gas, in eV", "methods_and_checks": [{"for": ["at two bonded surface atoms (bare Si and bare Si)"], "about": "Plane-wave PAW DFT on slabs in the DFT code, with no zero-point terms. A learned potential proposed the structures, r²SCAN+rVV10 converged them, and any other method is a single point on those. This sort of step missed our check against measurements. Against 3 measured activation energies of hydrides' and HCl's sticking on Si(001) and Ge(001), with zero-point terms added and the lowest of our mechanisms for each, r²SCAN+rVV10 was off by 0.33 eV on average (98% of their mean size), and too low in each. On the same structures the error was 0.26 eV (77%) in HSE06-D3(BJ), 0.21 eV (62%) in rev-vdW-DF2, 0.19 eV (57%) in RPBE. An apparent activation energy of sticking is only a rough measure of the saddle's energy from the gas. RPBE has no dispersion term, so can put a state that dispersion binds, as it does a large adsorbed molecule, far too high. The methods' agreement is therefore also counted without it. A value “on a cluster” is a hybrid's on the slab, corrected to the named method on a cluster that is cut from it, and so isn't independent of that hybrid's."}, {"for": ["at two top atoms that face each other across a trough (bare Si and bare Si)"], "about": "Plane-wave PAW DFT on slabs in the DFT code, with no zero-point terms. A learned potential proposed the structures, r²SCAN+rVV10 converged them, and any other method is a single point on those. This sort of step missed our check against measurements. Against 3 measured activation energies of hydrides' and HCl's sticking on Si(001) and Ge(001), with zero-point terms added and the lowest of our mechanisms for each, r²SCAN+rVV10 was off by 0.33 eV on average (98% of their mean size), and too low in each. On the same structures the error was 0.26 eV (77%) in HSE06-D3(BJ), 0.21 eV (62%) in rev-vdW-DF2, 0.19 eV (57%) in RPBE. An apparent activation energy of sticking is only a rough measure of the saddle's energy from the gas. RPBE has no dispersion term, so can put a state that dispersion binds, as it does a large adsorbed molecule, far too high. The methods' agreement is therefore also counted without it."}], "members": [{"member": "at two bonded surface atoms (bare Si and bare Si)", "r²SCAN+rVV10": -0.03, "CCSD(T) on a cluster": 0.15, "HSE06-D3(BJ)": -0.1, "rev-vdW-DF2": 0.09, "RPBE": 0.48, "ωB97M-V on a cluster": 0.08}, {"member": "at two top atoms that face each other across a trough (bare Si and bare Si)", "note": "Its own record lists a doubt.", "r²SCAN+rVV10": -0.02, "HSE06-D3(BJ)": -0.16, "rev-vdW-DF2": -0.13, "RPBE": 0.36}], "agreement": {"margin": 0.03, "all methods but CCSD(T) on a cluster and RPBE and ωB97M-V on a cluster": {"on_each_member's_sign": {"agree": 0, "disagree": 1, "too_close_to_tell": 1}, "on_each_pair's_order": {"agree": 0, "disagree": 0, "too_close_to_tell": 1}}, "all methods": {"on_each_member's_sign": {"agree": 0, "disagree": 2}, "on_each_pair's_order": {"agree": 0, "disagree": 0, "too_close_to_tell": 1}}, "HSE06-D3(BJ) against r²SCAN+rVV10": {"on_each_member's_sign": {"agree": 0, "disagree": 0, "too_close_to_tell": 2}, "on_each_pair's_order": {"agree": 0, "disagree": 0, "too_close_to_tell": 1}, "mean_difference": -0.105, "mean_absolute_difference_as_percent_of_the_mean_size": null, "mean_absolute_difference_in_changes_between_members_as_percent_of_their_mean_size": null}, "rev-vdW-DF2 against r²SCAN+rVV10": {"on_each_member's_sign": {"agree": 0, "disagree": 0, "too_close_to_tell": 2}, "on_each_pair's_order": {"agree": 0, "disagree": 0, "too_close_to_tell": 1}, "mean_difference": 0.005, "mean_absolute_difference_as_percent_of_the_mean_size": null, "mean_absolute_difference_in_changes_between_members_as_percent_of_their_mean_size": null}, "RPBE against r²SCAN+rVV10": {"on_each_member's_sign": {"agree": 0, "disagree": 0, "too_close_to_tell": 2}, "on_each_pair's_order": {"agree": 0, "disagree": 0, "too_close_to_tell": 1}, "mean_difference": 0.445, "mean_absolute_difference_as_percent_of_the_mean_size": null, "mean_absolute_difference_in_changes_between_members_as_percent_of_their_mean_size": null}}}, {"quantity": "the adsorption energy, in eV", "methods_and_checks": [{"for": ["at two bonded surface atoms (bare Si and bare Si)"], "about": "Plane-wave PAW DFT on slabs in the DFT code, with no zero-point terms. A learned potential proposed the structures, r²SCAN+rVV10 converged them, and any other method is a single point on those. This sort of step missed our check against measurements. Against 3 measured activation energies of hydrides' and HCl's sticking on Si(001) and Ge(001), with zero-point terms added and the lowest of our mechanisms for each, r²SCAN+rVV10 was off by 0.33 eV on average (98% of their mean size), and too low in each. On the same structures the error was 0.26 eV (77%) in HSE06-D3(BJ), 0.21 eV (62%) in rev-vdW-DF2, 0.19 eV (57%) in RPBE. An apparent activation energy of sticking is only a rough measure of the saddle's energy from the gas. RPBE has no dispersion term, so can put a state that dispersion binds, as it does a large adsorbed molecule, far too high. The methods' agreement is therefore also counted without it. A value “on a cluster” is a hybrid's on the slab, corrected to the named method on a cluster that is cut from it, and so isn't independent of that hybrid's."}, {"for": ["at two top atoms that face each other across a trough (bare Si and bare Si)"], "about": "Plane-wave PAW DFT on slabs in the DFT code, with no zero-point terms. A learned potential proposed the structures, r²SCAN+rVV10 converged them, and any other method is a single point on those. This sort of step missed our check against measurements. Against 3 measured activation energies of hydrides' and HCl's sticking on Si(001) and Ge(001), with zero-point terms added and the lowest of our mechanisms for each, r²SCAN+rVV10 was off by 0.33 eV on average (98% of their mean size), and too low in each. On the same structures the error was 0.26 eV (77%) in HSE06-D3(BJ), 0.21 eV (62%) in rev-vdW-DF2, 0.19 eV (57%) in RPBE. An apparent activation energy of sticking is only a rough measure of the saddle's energy from the gas. RPBE has no dispersion term, so can put a state that dispersion binds, as it does a large adsorbed molecule, far too high. The methods' agreement is therefore also counted without it."}], "members": [{"member": "at two bonded surface atoms (bare Si and bare Si)", "r²SCAN+rVV10": -0.36, "CCSD(T) on a cluster": -0.32, "HSE06-D3(BJ)": -0.46, "rev-vdW-DF2": -0.33, "RPBE": 0.14, "ωB97M-V on a cluster": -0.4}, {"member": "at two top atoms that face each other across a trough (bare Si and bare Si)", "note": "Its own record lists a doubt.", "r²SCAN+rVV10": -0.18, "HSE06-D3(BJ)": -0.28, "rev-vdW-DF2": -0.18, "RPBE": 0.1}], "agreement": {"margin": 0.03, "all methods but CCSD(T) on a cluster and RPBE and ωB97M-V on a cluster": {"on_each_member's_sign": {"agree": 2, "disagree": 0}, "on_each_pair's_order": {"agree": 1, "disagree": 0}}, "all methods": {"on_each_member's_sign": {"agree": 0, "disagree": 2}, "on_each_pair's_order": {"agree": 0, "disagree": 1}}, "HSE06-D3(BJ) against r²SCAN+rVV10": {"on_each_member's_sign": {"agree": 2, "disagree": 0}, "on_each_pair's_order": {"agree": 1, "disagree": 0}, "mean_difference": -0.1, "mean_absolute_difference_as_percent_of_the_mean_size": 37.0, "mean_absolute_difference_in_changes_between_members_as_percent_of_their_mean_size": 0.0}, "rev-vdW-DF2 against r²SCAN+rVV10": {"on_each_member's_sign": {"agree": 2, "disagree": 0}, "on_each_pair's_order": {"agree": 1, "disagree": 0}, "mean_difference": 0.015, "mean_absolute_difference_as_percent_of_the_mean_size": 5.6, "mean_absolute_difference_in_changes_between_members_as_percent_of_their_mean_size": 16.7}, "RPBE against r²SCAN+rVV10": {"on_each_member's_sign": {"agree": 0, "disagree": 2}, "on_each_pair's_order": {"agree": 0, "disagree": 1}, "mean_difference": 0.39, "mean_absolute_difference_as_percent_of_the_mean_size": 144.4, "mean_absolute_difference_in_changes_between_members_as_percent_of_their_mean_size": 122.2}}}, {"quantity": "the reaction energy, in eV", "methods_and_checks": [{"for": ["at two bonded surface atoms (bare Si and bare Si)"], "about": "Plane-wave PAW DFT on slabs in the DFT code, with no zero-point terms. A learned potential proposed the structures, r²SCAN+rVV10 converged them, and any other method is a single point on those. This sort of step missed our check against measurements. Against 3 measured activation energies of hydrides' and HCl's sticking on Si(001) and Ge(001), with zero-point terms added and the lowest of our mechanisms for each, r²SCAN+rVV10 was off by 0.33 eV on average (98% of their mean size), and too low in each. On the same structures the error was 0.26 eV (77%) in HSE06-D3(BJ), 0.21 eV (62%) in rev-vdW-DF2, 0.19 eV (57%) in RPBE. An apparent activation energy of sticking is only a rough measure of the saddle's energy from the gas. RPBE has no dispersion term, so can put a state that dispersion binds, as it does a large adsorbed molecule, far too high. The methods' agreement is therefore also counted without it. A value “on a cluster” is a hybrid's on the slab, corrected to the named method on a cluster that is cut from it, and so isn't independent of that hybrid's."}, {"for": ["at two top atoms that face each other across a trough (bare Si and bare Si)"], "about": "Plane-wave PAW DFT on slabs in the DFT code, with no zero-point terms. A learned potential proposed the structures, r²SCAN+rVV10 converged them, and any other method is a single point on those. This sort of step missed our check against measurements. Against 3 measured activation energies of hydrides' and HCl's sticking on Si(001) and Ge(001), with zero-point terms added and the lowest of our mechanisms for each, r²SCAN+rVV10 was off by 0.33 eV on average (98% of their mean size), and too low in each. On the same structures the error was 0.26 eV (77%) in HSE06-D3(BJ), 0.21 eV (62%) in rev-vdW-DF2, 0.19 eV (57%) in RPBE. An apparent activation energy of sticking is only a rough measure of the saddle's energy from the gas. RPBE has no dispersion term, so can put a state that dispersion binds, as it does a large adsorbed molecule, far too high. The methods' agreement is therefore also counted without it."}], "members": [{"member": "at two bonded surface atoms (bare Si and bare Si)", "r²SCAN+rVV10": -2.36, "CCSD(T) on a cluster": -2.35, "HSE06-D3(BJ)": -2.44, "rev-vdW-DF2": -2.13, "RPBE": -1.68, "ωB97M-V on a cluster": -2.35}, {"member": "at two top atoms that face each other across a trough (bare Si and bare Si)", "note": "Its own record lists a doubt.", "r²SCAN+rVV10": -2.36, "HSE06-D3(BJ)": -2.51, "rev-vdW-DF2": -2.34, "RPBE": -1.84}], "agreement": {"margin": 0.03, "all methods but CCSD(T) on a cluster and RPBE and ωB97M-V on a cluster": {"on_each_member's_sign": {"agree": 2, "disagree": 0}, "on_each_pair's_order": {"agree": 0, "disagree": 0, "too_close_to_tell": 1}}, "all methods": {"on_each_member's_sign": {"agree": 2, "disagree": 0}, "on_each_pair's_order": {"agree": 0, "disagree": 0, "too_close_to_tell": 1}}, "HSE06-D3(BJ) against r²SCAN+rVV10": {"on_each_member's_sign": {"agree": 2, "disagree": 0}, "on_each_pair's_order": {"agree": 0, "disagree": 0, "too_close_to_tell": 1}, "mean_difference": -0.115, "mean_absolute_difference_as_percent_of_the_mean_size": 4.9, "mean_absolute_difference_in_changes_between_members_as_percent_of_their_mean_size": null}, "rev-vdW-DF2 against r²SCAN+rVV10": {"on_each_member's_sign": {"agree": 2, "disagree": 0}, "on_each_pair's_order": {"agree": 0, "disagree": 0, "too_close_to_tell": 1}, "mean_difference": 0.125, "mean_absolute_difference_as_percent_of_the_mean_size": 5.3, "mean_absolute_difference_in_changes_between_members_as_percent_of_their_mean_size": null}, "RPBE against r²SCAN+rVV10": {"on_each_member's_sign": {"agree": 2, "disagree": 0}, "on_each_pair's_order": {"agree": 0, "disagree": 0, "too_close_to_tell": 1}, "mean_difference": 0.6, "mean_absolute_difference_as_percent_of_the_mean_size": 25.4, "mean_absolute_difference_in_changes_between_members_as_percent_of_their_mean_size": null}}}]}